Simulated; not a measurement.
{"material": "amorphous Si₈₈Ca₁₂ oxynitride with 51% N", "nominal_atomic_percent": {"Ca": 4.8, "N": 30.58, "O": 29.38, "Si": 35.23}, "how_its_cells_were_made": "The learned potential PET-MAD-S 1.6 cooled 6 melts of about 98 atoms (starting temperature 3600 to 4000 K) at 79 to 89 K/ps, with its pressure corrected to DFT's, to 45% of their starting temperature, and then to 300 K in a few ps. VASP, in r²SCAN+rVV10 without spin, then relaxed each glass's atoms and volume at 0 K. Springs kept the hot anions from pairing. So fast a quench leaves more disorder than a real glass has, and the composition may really crystallise or unmix.", "cell": "Number 3 of 6. One cell's values scatter about the glass's.", "atoms_in_the_cell": {"Ca": 4, "N": 30, "O": 29, "Si": 35}, "structure": {"method": "A learned potential's quench, last relaxed in r²SCAN+rVV10 by our DFT code.", "cubic_cell_side_angstrom": 10.731, "positions_angstrom": {"Ca": [[4.88, 0.69, 8.97], [2.54, 6.21, 4.53], [8.86, 2.32, 10.34], [5.25, 9.0, 4.81]], "N": [[4.43, 2.87, 5.61], [6.17, 4.86, 9.56], [3.62, 3.81, 8.24], [1.83, 2.35, 6.16], [1.9, 3.87, 3.28], [4.22, 2.4, 10.5], [2.45, 8.9, 0.62], [9.16, 7.99, 7.2], [6.6, 1.7, 1.36], [4.22, 7.34, 6.41], [6.15, 4.17, 1.35], [5.78, 7.08, 0.47], [10.36, 10.46, 4.12], [6.72, 8.13, 3.04], [10.07, 8.8, 9.66], [4.68, 5.29, 4.49], [10.56, 0.89, 9.95], [6.2, 1.03, 7.08], [9.9, 6.07, 5.85], [10.38, 3.74, 4.53], [6.06, 9.6, 0.8], [8.96, 8.19, 4.3], [2.16, 8.25, 8.67], [4.57, 8.9, 9.15], [2.43, 4.3, 0.52], [8.32, 0.05, 2.72], [8.42, 5.64, 3.48], [5.87, 5.14, 7.15], [4.3, 2.94, 2.57], [10.64, 4.82, 1.78]], "O": [[1.08, 0.32, 7.64], [8.48, 5.64, 8.34], [10.57, 10.15, 1.43], [0.81, 6.65, 10.69], [2.15, 6.55, 2.14], [10.34, 3.57, 7.14], [4.18, 8.19, 2.6], [8.61, 3.45, 2.01], [0.64, 8.35, 5.54], [2.11, 10.47, 5.21], [7.94, 3.22, 8.25], [3.97, 6.32, 8.93], [8.84, 1.53, 6.37], [7.71, 10.17, 5.41], [10.68, 1.95, 2.4], [8.15, 5.73, 0.68], [8.34, 10.4, 8.03], [1.8, 8.74, 3.33], [2.64, 0.12, 9.6], [5.01, 0.37, 4.64], [1.98, 4.69, 6.14], [7.32, 8.35, 9.23], [6.55, 3.14, 3.86], [0.26, 6.41, 8.34], [1.7, 2.49, 9.25], [8.12, 4.1, 5.87], [6.77, 6.88, 5.35], [3.66, 0.72, 6.99], [8.36, 0.03, 0.12]], "Si": [[7.63, 7.15, 3.96], [4.96, 3.64, 4.16], [7.68, 0.42, 6.73], [1.31, 5.6, 1.06], [3.12, 3.45, 6.58], [4.8, 5.02, 8.49], [9.85, 7.78, 5.65], [8.71, 8.91, 8.53], [6.5, 5.51, 0.38], [9.15, 4.9, 4.87], [2.89, 3.61, 2.04], [2.11, 0.73, 6.47], [1.02, 9.55, 4.49], [10.07, 0.44, 2.6], [7.07, 3.1, 2.34], [9.99, 10.24, 10.64], [2.97, 3.3, 9.82], [0.71, 3.58, 5.91], [7.16, 4.73, 8.19], [0.32, 3.5, 2.95], [5.97, 8.48, 10.13], [8.97, 5.1, 1.93], [5.36, 6.11, 5.82], [9.63, 6.37, 7.52], [5.66, 8.18, 1.82], [2.95, 9.24, 9.86], [2.62, 8.17, 2.03], [8.83, 3.03, 6.87], [0.7, 7.61, 9.37], [1.26, 0.93, 9.15], [5.18, 2.72, 1.06], [8.68, 9.87, 4.14], [3.72, 7.67, 8.04], [7.22, 0.06, 1.35], [4.96, 1.23, 5.95]]}}, "density": {"method": "The volume that VASP's r²SCAN+rVV10 gave after the learned potential's quench.", "known_error": "It was 4% from the measured density (root mean square) in 45 oxide glasses and dense films.", "g_per_cm3": 2.72}, "thermal_conductivity": {"method": "Calculated by the harmonic theory of Allen and Feldman, in r²SCAN+rVV10 without spin, by our plane-wave PAW DFT code. That relaxed the cell's atoms again at its volume, to 0.003 eV/Å, and found its force constants by perturbation theory, at 500 eV and Γ. They were interpolated to 4×4×4 wavevectors, with the long-ranged forces of the Born charges. A mode's diffusivity sums its couplings to the others by the heat flux, and we gave that sum's delta function a Gaussian's standard deviation of 1.7 meV, which is four spacings of the lower half of the modes. The modes have Bose–Einstein statistics, and the structure is frozen at every temperature. Anharmonicity, the long free paths of sound waves, any electrons' heat and a film's interfaces are left out.", "known_error": "It usually reads low, and it failed its check on films. For about 55 bulk oxide glasses at room temperature, it gave a median 0.8 of the measured value, and 0.65 to 1.1 for eight in ten. About a quarter of those were measured as diffusivities, which we multiplied by our own heat capacities. For 19 oxide and nitride films the median was 0.8 too, but that range was 0.5 to 1.6, and it predicted the changes between one laboratory's films no better than assuming none. In–Zn and In–Ga–Zn oxides read 0.45 to 0.75, and no oxide of Hf or Zr could be checked. Other temperatures are nearly unchecked, and the cold values can be much lower still, as Si₃N₄'s was at 100 K.", "at_300_k_w_per_m_k": 1.12, "along_x_y_and_z_at_300_k_w_per_m_k": [1.21, 1.04, 1.1], "by_temperature_w_per_m_k": {"100 K": 0.47, "150 K": 0.71, "200 K": 0.888, "250 K": 1.02, "300 K": 1.12, "400 K": 1.25, "500 K": 1.33, "600 K": 1.38}}, "dielectric_response": {"method": "Perturbation theory in r²SCAN+rVV10 by our DFT code, on a shifted 2×2×2 mesh, with the ions' part from the harmonic modes at Γ. One soft mode can dominate that part in a cell.", "known_error": "These weren't themselves checked against measurements. In 356 oxide cells both constants were a median 2% above those of a method in VASP, whose static constant erred by about 25% against measured oxides. That one was 1.6 to 1.8 times too high for five of nine films with much La or Zr, and only 0.4 to 0.6 of the four highest measured constants, those of Nb₂O₅, SrTa₂O₆, LaLuO₃ and a bismuth borate.", "electronic_dielectric_constant": 3.14, "static_dielectric_constant": 7.06, "mean_born_charges_e": {"Ca": 2.4, "N": -2.23, "O": -1.89, "Si": 3.2}}, "run_times": ["r²SCAN+rVV10 relaxation, perturbation theory with a field and Allen–Feldman sums in our DFT code (98 atoms): 356 s on 16 vCPUs (AMD EPYC)."]}